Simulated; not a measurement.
{"formula": "CoRuF5", "space_group": "C2/c", "property": "refractive index and optical absorption", "method": {"name": "r²SCAN+U by independent particles, moved to HSE06's gap, without excitons, local fields, phonons or spin–orbit coupling", "program": "dft", "known_error": "We have no test on magnets, and in our tests on 54 other crystals with direct gaps over 1.2 eV, it missed the refractive index measured below the gap by 3% on average."}, "notes": ["The onsets share the error of HSE06's gap. In our tests on 44 magnetic insulators of 3d metals, HSE06 missed the measured gap, mostly an edge of absorption, by 0.7 eV on average, and was usually too wide.", "The remaining notes are on the crystal's structure and ground state.", "r²SCAN+U can choose the wrong magnetic order, or give one to a crystal that really has none."], "caution": "Some of these results are doubtful; see the notes after them.", "structure": {"cell": {"a": 8.572, "b": 6.304, "c": 7.428, "beta": 114.78}, "sites": [["Co", "4e", 0, 0.4719, 0.25], ["Ru", "4a", 0, 0, 0], ["F", "4e", 0, 0.1315, 0.25], ["F", "8f", 0.0295, 0.3055, 0.961], ["F", "8f", 0.2513, 0.4557, 0.3577]], "relaxed_in": "r²SCAN+U (U = 2.3 eV on Co)", "starting_structure": "a calculated one from the Alexandria database"}, "values": {"refractive_index_at_long_wavelengths": 1.68, "electronic_permittivity": 2.84, "refractive_index_at_589_nm": 1.72, "refractive_index_at_589_nm_by_polarisation": {"at 18° from c": 1.7, "at 14° from b": 1.71, "at 36° from a": 1.76}, "birefringence_at_long_wavelengths": 0.054, "birefringence_at_589_nm": 0.057, "abbe_number": null, "onset_of_direct_absorption_at_1_per_μm_eV": 2.7, "onset_above_band_gap_eV": 0.05, "onset_of_direct_absorption_at_10_per_μm_eV": 4.17, "direct_absorption_at_589_nm_per_μm": 0, "efficiency_of_an_ideal_solar_cell_0.5_μm_thick_by_direct_absorption_percent": 4.3}, "ground_state": {"method": "r²SCAN+U", "program": "dft", "energy_above_hull_meV_per_atom": 75, "magnetic_order": "antiferromagnetic", "kind_of_order_is_decided_in_this_method": false}, "notes_on_the_results": {"notes": ["Every transition is moved up by 1.83 eV, which makes the least direct gap 2.65 eV, as in HSE06. That is also its band gap, to within 0.02 eV.", "The transition across r²SCAN+U's least direct gap is forbidden or nearly so: its Kane energy 2|p|²/m is under 0.01 eV. No transition at that point up to 3.0 eV higher has a mean Kane energy of 1 eV.", "The polarisations' onsets lie close together: their spread, from where one reaches 1 per μm to where all do, is 0.05 eV.", "Up to 10 eV, the mean ε₂, smoothed by 0.1 eV, has peaks of 1.8 at 4.6 eV, 0.69 at 6.0 eV and 2.7 at 7.2 eV.", "The mean index rises by 0.0418 from 656 to 486 nm, for an Abbe number of 17.3, which doesn't count, since the crystal absorbs at or near those wavelengths.", "Sunlight (AM1.5G) offers 4.6 mA/cm² above the band gap of 2.64 eV, of which a film 500 nm thick on a mirror, with no reflection at its front, absorbs 2.0. With only the radiative loss of a perfect absorber with that gap, a film's efficiency would be 4.3%. That is as uncertain as the absorption near the edge.", "The shift exceeds the gap that it corrects, so the strength of the absorption near the edge is uncertain. Where that absorption is strong, the index is uncertain too, even at long wavelengths. In a magnet one shift for all transitions is crude, and those within an ion's own shell, which colour many such crystals, are missing.", "The remaining notes are on the crystal's structure and ground state.", "The magnetic order is undecided, since the lowest states are too close to rank with confidence.", "The gap depends on the order: in r²SCAN+U and on the same k-points, another state, with a net moment of 4.0 μB per formula unit, has a gap that is 0.14 eV narrower.", "The crystal has moments on Ru, which has no U, and in our tests on such compounds the gap in r²SCAN+U was typically a third of HSE06's.", "The ground state leaves out spin–orbit coupling, which is strong on Ru, and can change or remove the moments, and with them the order and any gap."]}, "run_times": {"this_property": ["HSE06 single point with band energies (28 atoms, 24 k-points, bands at 8 k-points, spin-polarised): 2.6 min on 16 vCPUs (AMD EPYC).", "r²SCAN+U single point with independent-particle optics, 2 runs (28 atoms, 128 k-points, spin-polarised): 2.3 min (1 k-point for the optics, 76 empty bands) and 74 min (120 empty bands, k·p interpolation between the k-points) on 16 vCPUs (AMD EPYC).", "Together these used 21 vCPU-hours."]}}